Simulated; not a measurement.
{"formula": "BaRh6Bi4", "space_group": "P-6m2", "property": "optical response and colour of a metal", "method": {"name": "r²SCAN", "program": "dft", "known_error": "In our tests on 21 metals, its reflectance near 633 nm missed the measured one by 4 percentage points in the median, but by 19 to 28 in copper, TiN and AuAl₂, and in an earlier test by 38 in VN."}, "notes": ["The spectrum is that of independent particles, without local fields or spin–orbit coupling. The free electrons' damping isn't calculated, but taken as 0.1 eV. The transitions between bands are smeared by 0.1 eV, and their lifetimes, which would smooth peaks and dips, are left out.", "A reflectance is a flat surface's at normal incidence, and the colour is that of its mirror reflection in daylight. They and ε are means over polarisations. The film is free-standing and has that mean ε, and the sunlight is AM1.5G. The sphere is far smaller than the wavelength, and a value for a range is a mean over photon energy.", "The lowest plasmon is taken as the first energy at which ε₁ rises through zero with an ε₂ under 2, or under 5 if that zero is sharp. The strongest peak of energy loss can lie far higher. Over 8 eV ε₁ often grazes zero, so the plasmon can be many eV wide, and another zero could have counted. Its energy hasn't been tested against measurement."], "values": {"unscreened_plasma_energy_of_free_electrons_eV": 2.78, "least_unscreened_plasma_energy_over_polarisations_eV": 2.64, "polarisation_of_plasmon_and_onset": "along c", "lowest_plasmon_eV": 13.55, "interband_onset_eV": null, "reflectance_percent": {"450 nm": 50, "550 nm": 54, "633 nm": 55, "650 nm": 55}, "permittivity_at_633_nm": {"ε1": 1.1, "ε2": 23}, "interband_ε2": {"0.5 eV": 43, "0.75 eV": 35, "1 eV": 29, "1.25 eV": 32, "1.5 eV": 26, "2 eV": 23, "3 eV": 12, "5 eV": 7.4}, "colour_CIELAB": {"L*": 78, "a*": 0, "b*": 5, "C*": 5}, "sunlight_absorbed_by_an_opaque_piece_percent": 45, "daylight_through_a_10_nm_film_percent": 23, "width_of_hyperbolic_range_eV": 0.0, "absorption_of_a_small_sphere_in_water_um2_per_um3": {"400 to 700 nm": 16, "700 to 1350 nm": 4.6}, "mean_interband_ε2_from_800_to_2500_nm": 33}, "structure": {"cell": {"a": 7.808, "c": 4.247}, "sites": [["Ba", "1a", 0, 0, 0], ["Rh", "3j", 0.5378, 0.4622, 0], ["Rh", "3k", 0.2064, 0.7936, 0.5], ["Bi", "1c", "1/3", "2/3", 0], ["Bi", "3k", 0.8079, 0.1921, 0.5]], "relaxed_in": "r²SCAN", "starting_structure": "a calculated one from the Alexandria database"}, "ground_state": {"method": "r²SCAN", "program": "dft", "energy_above_hull_meV_per_atom": 100, "magnetic_order": "none"}, "notes_on_the_results": {"notes": ["The free electrons' plasma energy is 2.78 eV (2.6 across c and 3.1 along c). The plasmon is given for light polarised along c, where the crystal conducts best. That polarisation's ε₁ first rises through zero at 0.54 eV, but with an ε₂ of 43 that is too damped to count as a plasmon. The lowest zero that is sharp, or has little loss, is the plasmon at 13.55 eV.", "For light polarised along c, the ε₂ of the transitions between bands is already over 1 at 0.3 eV, the lowest energy that is looked at, so no onset is given. A clear window, in which it stays under 1 just above the plasmon, is looked for only where the plasmon lies under 5 eV.", "The absorption of a small sphere of it in water has no strong, clear peak between 0.5 and 5 eV, but rises to 55 μm² per μm³ by 5 eV. The sphere's plasmon needs ε₁ near −3.5 and a small ε₂.", "From 4.21 eV to 4.92 eV, ε₁ is negative for one polarisation and positive for another, and that is the widest of several such stretches. But to count as hyperbolic it has to be larger in size than ε₂ in both, and no such range is 0.05 eV wide. Within that stretch it comes nearest at 4.68 eV, where ε is 1.4 + 8.0i across c and −0.90 + 7.9i along c."]}, "run_times": {"this_property": ["r²SCAN single point with independent-particle optics (11 atoms, 360 k-points, 188 bands, k·p interpolation between the k-points): 3.7 min on 4 vCPUs (Intel Xeon)."]}}